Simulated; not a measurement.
{"formula": "URh2B2C", "space_group": "I4/mmm", "property": "phonon spectrum", "method": {"name": "harmonic phonons by finite displacements in r²SCAN", "program": "The DFT code for the forces and phonopy 4.13 for the interpolation, with our own scripts for the force constants and sums", "known_error": "Our tests against measurement had no spectrum whose electrons changed their state."}, "notes": ["Wavevectors q are in the reciprocal axes of the conventional cell.", "The vibrations are calculated without spin–orbit coupling, which can shift them with such heavy atoms.", "The remaining notes are on the crystal's structure and ground state.", "A partly filled 5f shell has several states in r²SCAN, and a calculation can end in one that is up to 0.1 eV per atom above the lowest, with another gap and another ranking of the magnetic orders. In our tests, r²SCAN's volumes for metals with moments on uranium ran from 4% too small to 7% too large.", "DFT can miss strong correlation in the 5f bands of uranium, so the real states at the Fermi level may be quite different.", "r²SCAN can give a metal moments that are too large, or that the real one lacks, and can choose the wrong order."], "caution": "Some of these results are doubtful; see the notes after them.", "values": {"has_imaginary_modes": null, "highest_frequency_cm-1": null, "mean_frequency_cm-1": null, "zero_point_energy_meV_per_atom": null, "vibrational_entropy_J_per_K_mol_atoms": null, "isochoric_heat_capacity_J_per_K_mol_atoms": null}, "structure": {"cell": {"a": 3.806, "c": 10.205}, "sites": [["U", "2a", 0, 0, 0], ["Rh", "4d", 0, 0.5, 0.25], ["B", "4e", 0, 0, 0.3523], ["C", "2b", 0, 0, 0.5]], "relaxed_in": "r²SCAN", "starting_structure": "a calculated one from the Materials Project"}, "ground_state": {"method": "r²SCAN", "program": "dft", "energy_above_hull_meV_per_atom": 0, "magnetic_order": "antiferromagnetic", "kind_of_order_is_decided_in_this_method": false}, "notes_on_the_results": {"notes": ["The spectrum isn't settled, since shifts of the atoms by about 0.003 Å changed the energy or the moments by more than harmonic forces allow.", "So the following numbers, which the forces give all the same, don't count as values. They may be far off, and show neither that the crystal is stable nor that it would distort. They were found by frozen waves at 6 distinct wavevectors, interpolated by phonopy from a superlattice that is at least 7 Å across. Its magnetic state has less symmetry than its space group, as has any distortion that comes with it, which can split modes, and where it makes two kinds of one named point, the softer is listed. The lowest mode is 438i cm⁻¹ at q = (1/2, 0, 1/2).", "At Γ the optical modes are at 90, 92, 111, 162, 163, 269, 278, 316, 398, 454, 461, 464, 504, 828 and 1253 cm⁻¹. The whole spectrum's top is 1267 cm⁻¹.", "On the zone's boundary, where a wave doubles the cell, the lowest mode at each point is 438i cm⁻¹ at q = (1/2, 0, 1/2), 367i cm⁻¹ at q = (0, 0, 1) and 78 cm⁻¹ at q = (1/2, 1/2, 0).", "With every imaginary mode, which is 7.2% of all, taken as a real one of the same size, the sums over the zone give a mean frequency of 345 cm⁻¹, a zero-point energy of 64.1 meV per atom, and at 298 K an entropy of 24.1 and a heat capacity of 19.5 J/(K·mol of atoms). The lowest gap in the spectrum runs from 537 to 799 cm⁻¹.", "The remaining notes are on the crystal's structure and ground state.", "The ground state's moments on uranium are the spins alone, without the orbital moments that spin–orbit coupling brings. The real moments on uranium, and their order, may be quite different, and in many such metals they vanish.", "The magnetic order is undecided, since the lowest states are too close to rank with confidence.", "In its magnetic order, a distortion strains the crystal by up to 0.9% and shifts atoms by up to 0.01 Å, which is averaged out in the structure that is given."]}, "run_times": {"this_property": ["r²SCAN single point, 20 runs (spin-polarised): from 38 s (12 atoms, 588 k-points) to 27 min (24 atoms, 294 k-points) on 16 vCPUs, summing to 5.0 h.", "r²SCAN single point, 38 runs (spin-polarised): from 14 min (12 atoms, 588 k-points) to 70 min (24 atoms, 294 k-points) on 32 vCPUs (Intel Xeon), summing to 22 h.", "r²SCAN single point, with its SCF unconverged, 51 runs (24 atoms, 294 k-points, spin-polarised): 13 min to 1.7 h each on 16 vCPUs, summing to 33 h.", "phonopy, phonon spectrum and thermal properties from given force constants (6 atoms): 1 s on 4 vCPUs (AMD EPYC).", "Together these used 1298 vCPU-hours."]}}